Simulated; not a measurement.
{"material": "amorphous Al₀.₈Si₀.₂O₀.₆₄N₀.₆₄ on InGaAs₂", "family": "amorphous insulators on silicon, germanium and other cubic channels", "design": {"channel": "InGaAs2", "host": "Al", "guest": "Si", "share": 0.2, "nitrogen": 0.5}, "what": "one periodic stack of amorphous Al₀.₈Si₀.₂O₀.₆₄N₀.₆₄ and InGaAs₂(001), with two interfaces", "formula": "Al64Ga24In24As40N56O56Si16", "method": "A stack is periodic, with two abrupt interfaces on InGaAs₂(001), and has no native oxide, interlayer, hydrogen or fixed charge. Both of the channel's faces end in Ga and In. The insulator has just enough extra anions to take the electrons of the faces' cut bonds. The channel is an unstrained, ordered cell of eight atoms, and not a random alloy. The insulator was melted and quenched between the faces by the learned potential PET-MAD, with every mass set to 25 u, under restraints that keep the channel whole, its back bonds free of anions, the anions apart and the film unpolarised. Then r²SCAN relaxed it for up to about eight steps at one k-point, with the channel's inner planes held, and lined up the two sides by the potentials at their atoms. The insulator's edges are medians over 6 cells of the glass alone, which PET-MAD quenched and r²SCAN relaxed. They are from PBE0 with 1/ε∞ of exact exchange, in one snapshot of PET-MAD's zero-point and 300 K vibrations. The channel's edges are HSE06's at r²SCAN's lattice, with the valence edge raised as spin–orbit coupling raises r²SCAN's. The code is our DFT code, but for the channel's lattice and spin–orbit shift and the glass's ε∞, which are VASP's.", "check_against_measurements": {"summary": "This method failed its check, against internal photoemission from one group on 12 channels and photoemission from seven groups on silicon. Between channels, a change in the insulator's conduction edge over the channel's valence edge was 0.68 eV off (root mean square), where 0.5 was allowed and predicting no change gives 0.70. A change of insulator was 0.69 eV off for electrons, against 0.64, and 0.87 for holes, against 0.92. Without silica, both were about twice as far off as predicting no change. Against internal photoemission, the conduction edges of insulators other than silica lay 0.5 eV too low on silicon, on average, and 0.5 eV too high on germanium. Barriers for holes were 0.7 eV too high on average, and Al₂O₃'s and HfO₂'s on silicon 0.9 to 2.3 eV too high. Nine of the alloy channels weren't compared, SiGe among them. The channel's gap, which the barrier for electrons subtracts, is unchecked, as are the density, the permittivity and the bonds.", "properties": {}}, "caveats": ["The potential feels no long-range field, and it sets where the ions near the interface end up, and so the interface's dipole. Melting eight pairs again in r²SCAN moved their mean barriers by up to 0.7 eV, and the standard errors leave that out.", "A stack has a gap if r²SCAN gives it over 0.3 eV at its one k-point. The others are averaged in, and the mean is unsound if they are the majority.", "By our own rule, a cell is partly crystallised if its cations' strongest Bragg peak is over half a perfect crystal's. Glassy ones have 0.15 to 0.4 of it, and some lie between.", "The hybrid's gaps of these glasses can miss those of real films by about 2 eV either way. Silica's is 9.9 eV against a measured 8.9 (Afanas'ev and Stesmans, 2000)."], "against_photoemission": "This very pair wasn't compared. In the check's Al₂O₃ on InGaAs₂, the insulator's conduction edge over the channel's valence edge is 0.27 eV below one group's measured value, and the barrier for holes is 1.33 eV above what follows from that group's gap of the insulator. Nitrogen moves the valence edge, and this design may miss by another amount.", "this_stack": {"electron_barrier_ev": 2.693, "hole_barrier_ev": 1.901, "r2scan_gap_at_one_k_point_ev": 0.058}, "mean_of_all_stacks": {"electron_barrier_ev": 2.698, "hole_barrier_ev": 1.896, "percent_with_a_gap": 70.0}, "partly_crystallised": false, "strongest_bragg_peak_of_the_cations": 0.206, "mean_atom_of_the_channel_faces": {"bonds_to_insulator_anions": 1.75, "bonds_to_insulator_cations": 0.438, "bonds_along_the_face": 0.125, "share_with_under_four_bonds": 0.312}, "largest_force_left_ev_angstrom": 0.276, "quench_ps": 13.8, "structure_from_learned_potential": {"lattice_angstrom": [[11.782, 0.0, 0.0], [0.0, 11.782, 0.0], [0.0, 0.0, 33.508]], "sites_fractional": [["Ga", 0.9662, 0.0064, 0.431], ["In", 0.2813, 0.275, 0.4327], ["Ga", 0.01, 0.5213, 0.4364], ["In", 0.2475, 0.7643, 0.4366], ["Ga", 0.4989, 0.9285, 0.4605], ["In", 0.8111, 0.3132, 0.4384], ["Ga", 0.5443, 0.5521, 0.4371], ["In", 0.7862, 0.7617, 0.4488], ["As", 0.1154, 0.3769, 0.3957], ["As", 0.4051, 0.1195, 0.4024], ["As", 0.1115, 0.8914, 0.3955], ["As", 0.3868, 0.6324, 0.3935], ["As", 0.623, 0.3843, 0.4011], ["As", 0.8845, 0.1527, 0.3909], ["As", 0.6264, 0.8734, 0.4027], ["As", 0.8943, 0.6422, 0.3936], ["Ga", 0.0091, 0.2574, 0.3479], ["In", 0.2606, 0.0145, 0.3533], ["Ga", 0.0071, 0.7588, 0.3498], ["In", 0.2526, 0.5021, 0.3506], ["Ga", 0.5013, 0.2513, 0.3539], ["In", 0.7473, 0.0045, 0.3533], ["Ga", 0.5072, 0.7574, 0.3518], ["In", 0.7541, 0.507, 0.3526], ["As", 0.1151, 0.125, 0.3077], ["As", 0.385, 0.375, 0.3077], ["As", 0.1151, 0.625, 0.3077], ["As", 0.385, 0.875, 0.3077], ["As", 0.6151, 0.125, 0.3077], ["As", 0.885, 0.375, 0.3077], ["As", 0.6151, 0.625, 0.3077], ["As", 0.885, 0.875, 0.3077], ["Ga", 0.0, 0.0, 0.2637], ["In", 0.25, 0.25, 0.2637], ["Ga", 0.0, 0.5, 0.2637], ["In", 0.25, 0.75, 0.2637], ["Ga", 0.5, 0.0, 0.2637], ["In", 0.75, 0.25, 0.2637], ["Ga", 0.5, 0.5, 0.2637], ["In", 0.75, 0.75, 0.2637], ["As", 0.1151, 0.375, 0.2198], ["As", 0.385, 0.125, 0.2198], ["As", 0.1151, 0.875, 0.2198], ["As", 0.385, 0.625, 0.2198], ["As", 0.6151, 0.375, 0.2198], ["As", 0.885, 0.125, 0.2198], ["As", 0.6151, 0.875, 0.2198], ["As", 0.885, 0.625, 0.2198], ["Ga", 0.0, 0.25, 0.1758], ["In", 0.25, 0.0, 0.1758], ["Ga", 0.0, 0.75, 0.1758], ["In", 0.25, 0.5, 0.1758], ["Ga", 0.5, 0.25, 0.1758], ["In", 0.75, 0.0, 0.1758], ["Ga", 0.5, 0.75, 0.1758], ["In", 0.75, 0.5, 0.1758], ["As", 0.1151, 0.125, 0.1319], ["As", 0.385, 0.375, 0.1319], ["As", 0.1151, 0.625, 0.1319], ["As", 0.385, 0.875, 0.1319], ["As", 0.6151, 0.125, 0.1319], ["As", 0.885, 0.375, 0.1319], ["As", 0.6151, 0.625, 0.1319], ["As", 0.885, 0.875, 0.1319], ["Ga", 0.006, 0.993, 0.0878], ["In", 0.249, 0.2553, 0.0842], ["Ga", 0.999, 0.4978, 0.0874], ["In", 0.2405, 0.762, 0.0868], ["Ga", 0.4935, 0.0031, 0.0904], ["In", 0.7535, 0.2545, 0.0873], ["Ga", 0.5012, 0.4944, 0.088], ["In", 0.7583, 0.7446, 0.0869], ["As", 0.1139, 0.3865, 0.0391], ["As", 0.3857, 0.1199, 0.0425], ["As", 0.1194, 0.8881, 0.038], ["As", 0.3789, 0.6254, 0.0463], ["As", 0.6239, 0.3855, 0.0416], ["As", 0.8931, 0.1219, 0.0467], ["As", 0.6205, 0.8891, 0.0509], ["As", 0.8869, 0.6137, 0.0423], ["Ga", 0.0234, 0.2195, 0.001], ["In", 0.2498, 0.0305, 0.9864], ["Ga", 0.0118, 0.7367, 1.0], ["In", 0.2162, 0.5567, 0.9985], ["Ga", 0.564, 0.2003, 0.017], ["In", 0.7243, 0.0376, 0.0046], ["Ga", 0.528, 0.7388, 0.0159], ["In", 0.7289, 0.538, 0.9904], ["N", 0.7984, 0.3284, 0.8792], ["Si", 0.417, 0.6836, 0.8855], ["N", 0.1195, 0.6647, 0.9648], ["Al", 0.9354, 0.8807, 0.5135], ["O", 0.5719, 0.6689, 0.719], ["O", 0.5763, 0.4251, 0.7496], ["N", 0.6797, 0.086, 0.5389], ["Al", 0.0139, 0.2359, 0.5583], ["N", 0.202, 0.1922, 0.8158], ["Al", 0.6008, 0.4271, 0.571], ["O", 0.0427, 0.5412, 0.5334], ["Al", 0.0899, 0.1979, 0.8529], ["N", 0.253, 0.9383, 0.6842], ["N", 0.2759, 0.9474, 0.9329], ["N", 0.4837, 0.858, 0.7274], ["Al", 0.271, 0.8165, 0.8251], ["Si", 0.2361, 0.2273, 0.6026], ["N", 0.8812, 0.9783, 0.4746], ["N", 0.5556, 0.8553, 0.5132], ["O", 0.6757, 0.0665, 0.6217], ["O", 0.0756, 0.9002, 0.5313], ["Al", 0.306, 0.5762, 0.6748], ["N", 0.4875, 0.1312, 0.5881], ["N", 0.587, 0.9492, 0.8081], ["N", 0.3828, 0.0541, 0.856], ["Si", 0.0979, 0.2003, 0.9286], ["N", 0.1059, 0.3607, 0.7548], ["N", 0.782, 0.9742, 0.9495], ["O", 0.3431, 0.5639, 0.6228], ["Al", 0.8903, 0.1342, 0.7389], ["Al", 0.463, 0.9256, 0.7753], ["N", 0.6181, 0.1876, 0.8409], ["Al", 0.0787, 0.97, 0.7868], ["O", 0.0549, 0.585, 0.8795], ["Al", 0.6511, 0.248, 0.5194], ["Al", 0.6808, 0.0194, 0.9125], ["O", 0.4234, 0.8853, 0.6327], ["Al", 0.4319, 0.4574, 0.7496], ["O", 0.8986, 0.3318, 0.5594], ["Al", 0.6107, 0.3193, 0.7047], ["Al", 0.287, 0.9414, 0.62], ["O", 0.0931, 0.8154, 0.8827], ["O", 0.6391, 0.5555, 0.5876], ["O", 0.8577, 0.8258, 0.8925], ["Al", 0.7192, 0.9534, 0.7736], ["O", 0.9637, 0.2322, 0.7035], ["Al", 0.4096, 0.1572, 0.5401], ["O", 0.6581, 0.9856, 0.7271], ["Al", 0.1769, 0.8095, 0.7066], ["N", 0.8096, 0.0871, 0.8759], ["Al", 0.7402, 0.5254, 0.4967], ["N", 0.9523, 0.2114, 0.9472], ["N", 0.0468, 0.6261, 0.7337], ["Si", 0.3442, 0.4511, 0.5965], ["Al", 0.0131, 0.9165, 0.6354], ["N", 0.6235, 0.683, 0.9802], ["Al", 0.6877, 0.5714, 0.7146], ["Si", 0.6292, 0.1405, 0.5835], ["O", 0.8345, 0.4592, 0.6176], ["Al", 0.0922, 0.6903, 0.9131], ["N", 0.0235, 0.8339, 0.6842], ["Si", 0.2896, 0.0791, 0.8203], ["Al", 0.6072, 0.8379, 0.8507], ["Al", 0.074, 0.4771, 0.7212], ["Al", 0.3983, 0.8985, 0.5235], ["N", 0.9981, 0.9476, 0.9421], ["O", 0.3842, 0.5836, 0.7725], ["Si", 0.6002, 0.0962, 0.708], ["N", 0.5634, 0.6939, 0.8802], ["N", 0.8816, 0.4566, 0.4707], ["N", 0.9358, 0.7143, 0.8135], ["Al", 0.9123, 0.0705, 0.9245], ["N", 0.6553, 0.6406, 0.4712], ["Si", 0.1379, 0.5724, 0.568], ["Al", 0.2943, 0.5359, 0.4692], ["N", 0.8197, 0.6303, 0.6885], ["Si", 0.877, 0.0774, 0.8294], ["Al", 0.0667, 0.7045, 0.7794], ["O", 0.3526, 0.5936, 0.8591], ["O", 0.8296, 0.7089, 0.6073], ["N", 0.5754, 0.1913, 0.7472], ["O", 0.861, 0.2032, 0.6298], ["N", 0.2946, 0.7047, 0.7035], ["Si", 0.7101, 0.2068, 0.8791], ["Al", 0.5681, 0.6251, 0.9342], ["O", 0.2118, 0.4497, 0.8255], ["Si", 0.8679, 0.3384, 0.8289], ["Al", 0.6385, 0.818, 0.7142], ["N", 0.3802, 0.8117, 0.4757], ["Al", 0.2035, 0.0806, 0.6733], ["O", 0.6306, 0.4194, 0.5137], ["N", 0.2669, 0.2222, 0.5527], ["O", 0.7716, 0.2219, 0.4895], ["O", 0.296, 0.8942, 0.5629], ["O", 0.6955, 0.1779, 0.6862], ["Al", 0.9532, 0.8338, 0.8525], ["Al", 0.0923, 0.4248, 0.6403], ["O", 0.4982, 0.2583, 0.5117], ["Al", 0.4191, 0.7142, 0.7394], ["N", 0.1639, 0.7017, 0.549], ["N", 0.2844, 0.1057, 0.627], ["N", 0.7625, 0.5843, 0.7655], ["N", 0.5009, 0.0475, 0.6746], ["N", 0.443, 0.5634, 0.4867], ["Al", 0.7613, 0.8322, 0.6194], ["Al", 0.8287, 0.0911, 0.5133], ["O", 0.4151, 0.6493, 0.9323], ["O", 0.6535, 0.1673, 0.9213], ["O", 0.3788, 0.8085, 0.7902], ["N", 0.9633, 0.4403, 0.8326], ["O", 0.374, 0.0683, 0.7773], ["Al", 0.8087, 0.3194, 0.6004], ["O", 0.9842, 0.4402, 0.6772], ["O", 0.8124, 0.8855, 0.5412], ["N", 0.9678, 0.9678, 0.8255], ["Al", 0.68, 0.2042, 0.7911], ["Si", 0.7918, 0.7154, 0.7852], ["O", 0.4493, 0.4296, 0.5638], ["O", 0.1105, 0.8424, 0.7594], ["N", 0.3076, 0.3835, 0.4827], ["Al", 0.536, 0.0566, 0.8466], ["O", 0.2396, 0.4714, 0.5599], ["N", 0.5607, 0.948, 0.8898], ["N", 0.7983, 0.0917, 0.7848], ["Si", 0.7644, 0.4691, 0.9051], ["Al", 0.0003, 0.9812, 0.7042], ["N", 0.1629, 0.1861, 0.9735], ["O", 0.6658, 0.8537, 0.6625], ["Si", 0.1641, 0.8399, 0.5604], ["O", 0.8239, 0.5384, 0.5395], ["Al", 0.93, 0.3334, 0.9149], ["Si", 0.8803, 0.8659, 0.9391], ["O", 0.4649, 0.2708, 0.6789], ["N", 0.0549, 0.0555, 0.6582], ["N", 0.7017, 0.7408, 0.824], ["Al", 0.6841, 0.4609, 0.7857], ["Al", 0.9396, 0.434, 0.5235], ["O", 0.4082, 0.0385, 0.5069], ["O", 0.9464, 0.2093, 0.8297], ["O", 0.1391, 0.8773, 0.6074], ["Al", 0.095, 0.2248, 0.7317], ["O", 0.1929, 0.46, 0.6798], ["Al", 0.943, 0.7094, 0.704], ["O", 0.8773, 0.4584, 0.9348], ["O", 0.0923, 0.5467, 0.6113], ["O", 0.3549, 0.8082, 0.8718], ["Al", 0.4383, 0.1587, 0.6404], ["Al", 0.2153, 0.3428, 0.5249], ["N", 0.09, 0.273, 0.6123], ["Al", 0.0698, 0.668, 0.5041], ["Al", 0.4065, 0.9183, 0.6864], ["Al", 0.7837, 0.5811, 0.5892], ["N", 0.6508, 0.4903, 0.9339], ["N", 0.0939, 0.0959, 0.893], ["N", 0.7684, 0.3319, 0.7936], ["Al", 0.8386, 0.4815, 0.6701], ["N", 0.7757, 0.8201, 0.7508], ["N", 0.0433, 0.0744, 0.748], ["Si", 0.6612, 0.6226, 0.8493], ["N", 0.7049, 0.4299, 0.6888], ["N", 0.1533, 0.6069, 0.4622], ["O", 0.3943, 0.4734, 0.6986], ["Al", 0.7955, 0.0782, 0.6533], ["O", 0.0694, 0.3284, 0.5194], ["N", 0.0826, 0.3192, 0.8936], ["Al", 0.9975, 0.1971, 0.6517], ["O", 0.9485, 0.7439, 0.4901], ["O", 0.2188, 0.2162, 0.6979], ["O", 0.8651, 0.9438, 0.6275], ["N", 0.3119, 0.3367, 0.6249], ["Al", 0.2903, 0.5749, 0.8138], ["N", 0.7835, 0.5731, 0.8713], ["O", 0.9498, 0.114, 0.5423], ["Al", 0.515, 0.7112, 0.4923], ["Al", 0.3914, 0.9491, 0.8965], ["Al", 0.4289, 0.2028, 0.7612], ["Al", 0.9209, 0.5837, 0.8462], ["Al", 0.4598, 0.41, 0.5074], ["Al", 0.5682, 0.9434, 0.6326], ["Al", 0.323, 0.3426, 0.6832], ["N", 0.3553, 0.3309, 0.7642], ["Al", 0.2191, 0.3334, 0.7897], ["O", 0.605, 0.5175, 0.8254], ["Al", 0.1284, 0.9501, 0.9124], ["O", 0.191, 0.6918, 0.812], ["O", 0.8881, 0.7546, 0.9667], ["O", 0.2096, 0.9581, 0.8169], ["O", 0.6368, 0.8749, 0.5909], ["Al", 0.0959, 0.4468, 0.8602], ["O", 0.8586, 0.0354, 0.7003], ["N", 0.6683, 0.2852, 0.5785], ["Al", 0.6699, 0.9228, 0.5429]]}, "structure_after_r2scan": {"lattice_angstrom": [[11.782, 0.0, 0.0], [0.0, 11.782, 0.0], [0.0, 0.0, 33.508]], "sites_fractional": [["Ga", 0.959, 0.9877, 0.4294], ["In", 0.2685, 0.2632, 0.4315], ["Ga", 0.9933, 0.5071, 0.4378], ["In", 0.2368, 0.7433, 0.4375], ["Ga", 0.4847, 0.9104, 0.4636], ["In", 0.7969, 0.2904, 0.4406], ["Ga", 0.5293, 0.5378, 0.4368], ["In", 0.7706, 0.7565, 0.4493], ["As", 0.1062, 0.3716, 0.3956], ["As", 0.4019, 0.116, 0.4016], ["As", 0.1101, 0.8795, 0.3956], ["As", 0.3852, 0.6289, 0.3921], ["As", 0.6161, 0.3739, 0.401], ["As", 0.8839, 0.1427, 0.3915], ["As", 0.6133, 0.8701, 0.4044], ["As", 0.8856, 0.6374, 0.3952], ["Ga", 0.0037, 0.2524, 0.3476], ["In", 0.257, 0.0094, 0.3535], ["Ga", 0.0013, 0.7515, 0.3502], ["In", 0.2484, 0.4971, 0.3511], ["Ga", 0.497, 0.2485, 0.3531], ["In", 0.7417, 0.9998, 0.3542], ["Ga", 0.5032, 0.7549, 0.3516], ["In", 0.7487, 0.5014, 0.3535], ["As", 0.1151, 0.125, 0.3077], ["As", 0.385, 0.375, 0.3077], ["As", 0.1151, 0.625, 0.3077], ["As", 0.385, 0.875, 0.3077], ["As", 0.6151, 0.125, 0.3077], ["As", 0.885, 0.375, 0.3077], ["As", 0.6151, 0.625, 0.3077], ["As", 0.885, 0.875, 0.3077], ["Ga", 0.0, 0.0, 0.2637], ["In", 0.25, 0.25, 0.2637], ["Ga", 0.0, 0.5, 0.2637], ["In", 0.25, 0.75, 0.2637], ["Ga", 0.5, 0.0, 0.2637], ["In", 0.75, 0.25, 0.2637], ["Ga", 0.5, 0.5, 0.2637], ["In", 0.75, 0.75, 0.2637], ["As", 0.1151, 0.375, 0.2198], ["As", 0.385, 0.125, 0.2198], ["As", 0.1151, 0.875, 0.2198], ["As", 0.385, 0.625, 0.2198], ["As", 0.6151, 0.375, 0.2198], ["As", 0.885, 0.125, 0.2198], ["As", 0.6151, 0.875, 0.2198], ["As", 0.885, 0.625, 0.2198], ["Ga", 0.0, 0.25, 0.1758], ["In", 0.25, 0.0, 0.1758], ["Ga", 0.0, 0.75, 0.1758], ["In", 0.25, 0.5, 0.1758], ["Ga", 0.5, 0.25, 0.1758], ["In", 0.75, 0.0, 0.1758], ["Ga", 0.5, 0.75, 0.1758], ["In", 0.75, 0.5, 0.1758], ["As", 0.1151, 0.125, 0.1319], ["As", 0.385, 0.375, 0.1319], ["As", 0.1151, 0.625, 0.1319], ["As", 0.385, 0.875, 0.1319], ["As", 0.6151, 0.125, 0.1319], ["As", 0.885, 0.375, 0.1319], ["As", 0.6151, 0.625, 0.1319], ["As", 0.885, 0.875, 0.1319], ["Ga", 0.0067, 0.9919, 0.0876], ["In", 0.2487, 0.2558, 0.0826], ["Ga", 0.011, 0.4832, 0.086], ["In", 0.2421, 0.7591, 0.087], ["Ga", 0.4977, 0.9991, 0.0896], ["In", 0.7569, 0.2495, 0.087], ["Ga", 0.503, 0.4905, 0.0872], ["In", 0.7661, 0.7364, 0.087], ["As", 0.1285, 0.3895, 0.0347], ["As", 0.3862, 0.1145, 0.0423], ["As", 0.1176, 0.8807, 0.0383], ["As", 0.3802, 0.627, 0.0453], ["As", 0.6211, 0.375, 0.0415], ["As", 0.895, 0.1178, 0.0449], ["As", 0.6312, 0.8851, 0.0511], ["As", 0.8873, 0.5959, 0.0433], ["Ga", 0.0288, 0.2202, 0.001], ["In", 0.2459, 0.0228, 0.9882], ["Ga", 0.0143, 0.7191, 0.0028], ["In", 0.2577, 0.5985, 0.9805], ["Ga", 0.566, 0.1885, 0.0143], ["In", 0.731, 0.0284, 0.0019], ["Ga", 0.5379, 0.7357, 0.0179], ["In", 0.7243, 0.5241, 0.9912], ["N", 0.7864, 0.3074, 0.8796], ["Si", 0.3988, 0.662, 0.8872], ["N", 0.1105, 0.6705, 0.9597], ["Al", 0.9242, 0.8603, 0.5117], ["O", 0.5583, 0.646, 0.7178], ["O", 0.558, 0.3997, 0.7526], ["N", 0.6564, 0.0633, 0.5406], ["Al", 0.9928, 0.2089, 0.5569], ["N", 0.1916, 0.1772, 0.8145], ["Al", 0.5818, 0.4033, 0.5708], ["O", 0.0243, 0.5185, 0.5349], ["Al", 0.0787, 0.1845, 0.8515], ["N", 0.2341, 0.9158, 0.6837], ["N", 0.2717, 0.9385, 0.9347], ["N", 0.4598, 0.8318, 0.7308], ["Al", 0.2377, 0.7984, 0.8336], ["Si", 0.2144, 0.202, 0.6026], ["N", 0.8655, 0.9462, 0.4699], ["N", 0.5413, 0.8328, 0.5153], ["O", 0.6532, 0.0436, 0.6233], ["O", 0.0667, 0.8728, 0.5284], ["Al", 0.2908, 0.5524, 0.6738], ["N", 0.4657, 0.1095, 0.5898], ["N", 0.5671, 0.9281, 0.8092], ["N", 0.3667, 0.0301, 0.8551], ["Si", 0.0916, 0.1869, 0.9272], ["N", 0.079, 0.3355, 0.7551], ["N", 0.7833, 0.9514, 0.9459], ["O", 0.324, 0.5431, 0.6216], ["Al", 0.8648, 0.1072, 0.7379], ["Al", 0.4375, 0.8988, 0.7794], ["N", 0.6023, 0.1689, 0.8425], ["Al", 0.0601, 0.9482, 0.7858], ["O", 0.0404, 0.5714, 0.8778], ["Al", 0.634, 0.2211, 0.5201], ["Al", 0.6744, 0.998, 0.912], ["O", 0.406, 0.8625, 0.6345], ["Al", 0.4165, 0.4375, 0.7478], ["O", 0.8775, 0.305, 0.5583], ["Al", 0.5985, 0.2949, 0.708], ["Al", 0.2689, 0.9179, 0.6219], ["O", 0.1086, 0.8063, 0.8735], ["O", 0.6191, 0.531, 0.5884], ["O", 0.9109, 0.7614, 0.9006], ["Al", 0.6966, 0.9331, 0.7757], ["O", 0.9353, 0.2059, 0.7033], ["Al", 0.3923, 0.1344, 0.5407], ["O", 0.6349, 0.9632, 0.7291], ["Al", 0.1601, 0.7876, 0.7061], ["N", 0.7974, 0.0666, 0.8751], ["Al", 0.7239, 0.5064, 0.4967], ["N", 0.9479, 0.1934, 0.9463], ["N", 0.0327, 0.6005, 0.7326], ["Si", 0.3224, 0.4281, 0.5965], ["Al", 0.9931, 0.8936, 0.6349], ["N", 0.6129, 0.6641, 0.9794], ["Al", 0.6786, 0.5511, 0.7159], ["Si", 0.607, 0.1184, 0.585], ["O", 0.8136, 0.4314, 0.6181], ["Al", 0.0557, 0.69, 0.9095], ["N", 0.0068, 0.8085, 0.6826], ["Si", 0.2731, 0.0593, 0.8195], ["Al", 0.5837, 0.8181, 0.8515], ["Al", 0.0573, 0.4501, 0.7203], ["Al", 0.3838, 0.8749, 0.5251], ["N", 0.0009, 0.9304, 0.9402], ["O", 0.37, 0.5637, 0.7712], ["Si", 0.5812, 0.0742, 0.7096], ["N", 0.5442, 0.6706, 0.8835], ["N", 0.8655, 0.4369, 0.4713], ["N", 0.9182, 0.6926, 0.8127], ["Al", 0.9119, 0.0518, 0.9223], ["N", 0.6414, 0.6242, 0.4714], ["Si", 0.12, 0.5471, 0.5696], ["Al", 0.2745, 0.516, 0.4755], ["N", 0.8121, 0.5983, 0.689], ["Si", 0.8618, 0.0583, 0.8286], ["Al", 0.0493, 0.6816, 0.7784], ["O", 0.3331, 0.577, 0.8592], ["O", 0.8084, 0.682, 0.6089], ["N", 0.5564, 0.1718, 0.7482], ["O", 0.8397, 0.1762, 0.6292], ["N", 0.2768, 0.6816, 0.7024], ["Si", 0.698, 0.1864, 0.8797], ["Al", 0.5536, 0.5966, 0.9362], ["O", 0.1986, 0.4328, 0.8223], ["Si", 0.8535, 0.3195, 0.8291], ["Al", 0.6181, 0.7984, 0.7174], ["N", 0.3683, 0.7898, 0.477], ["Al", 0.1795, 0.0572, 0.6733], ["O", 0.6122, 0.3983, 0.5141], ["N", 0.2501, 0.1976, 0.5532], ["O", 0.7499, 0.189, 0.4886], ["O", 0.2812, 0.8699, 0.5641], ["O", 0.6765, 0.1565, 0.6882], ["Al", 0.9527, 0.8105, 0.8506], ["Al", 0.0958, 0.3892, 0.6403], ["O", 0.4813, 0.2345, 0.5121], ["Al", 0.4066, 0.6839, 0.7356], ["N", 0.1471, 0.6773, 0.5518], ["N", 0.2643, 0.0825, 0.6277], ["N", 0.7407, 0.5659, 0.7679], ["N", 0.4822, 0.0225, 0.6767], ["N", 0.4277, 0.542, 0.4869], ["Al", 0.741, 0.8037, 0.6233], ["Al", 0.806, 0.0536, 0.5142], ["O", 0.3935, 0.6156, 0.9342], ["O", 0.6464, 0.1446, 0.9224], ["O", 0.3534, 0.7946, 0.8005], ["N", 0.9488, 0.4215, 0.8323], ["O", 0.356, 0.048, 0.7762], ["Al", 0.79, 0.293, 0.5998], ["O", 0.9757, 0.4069, 0.6752], ["O", 0.7988, 0.8898, 0.5379], ["N", 0.9477, 0.9449, 0.8249], ["Al", 0.6618, 0.1865, 0.7925], ["Si", 0.7722, 0.6966, 0.7877], ["O", 0.4296, 0.4028, 0.565], ["O", 0.0889, 0.8204, 0.7578], ["N", 0.291, 0.3623, 0.4841], ["Al", 0.5205, 0.0378, 0.8471], ["O", 0.2223, 0.4491, 0.5587], ["N", 0.549, 0.9301, 0.8907], ["N", 0.7784, 0.0717, 0.7849], ["Si", 0.7505, 0.4468, 0.9062], ["Al", 0.9783, 0.9541, 0.7044], ["N", 0.1617, 0.1759, 0.9712], ["O", 0.6462, 0.8293, 0.6653], ["Si", 0.1497, 0.8167, 0.5607], ["O", 0.8044, 0.5141, 0.5406], ["Al", 0.9212, 0.3157, 0.9144], ["Si", 0.8875, 0.8469, 0.9435], ["O", 0.4382, 0.2435, 0.6796], ["N", 0.0316, 0.0309, 0.6583], ["N", 0.6864, 0.7235, 0.8284], ["Al", 0.6649, 0.4421, 0.7885], ["Al", 0.9215, 0.4113, 0.5242], ["O", 0.3942, 0.0146, 0.5072], ["O", 0.9328, 0.189, 0.8289], ["O", 0.1192, 0.8587, 0.6066], ["Al", 0.0668, 0.2006, 0.7317], ["O", 0.1811, 0.4382, 0.684], ["Al", 0.936, 0.6797, 0.7006], ["O", 0.8656, 0.4388, 0.9349], ["O", 0.0795, 0.5152, 0.6129], ["O", 0.341, 0.7879, 0.8782], ["Al", 0.4168, 0.1306, 0.6423], ["Al", 0.1969, 0.3164, 0.525], ["N", 0.0677, 0.2409, 0.6104], ["Al", 0.0528, 0.6481, 0.5067], ["Al", 0.3876, 0.8955, 0.6888], ["Al", 0.7635, 0.5539, 0.5904], ["N", 0.6378, 0.4655, 0.9356], ["N", 0.0859, 0.0815, 0.8915], ["N", 0.7516, 0.3135, 0.7944], ["Al", 0.8283, 0.4483, 0.6706], ["N", 0.7496, 0.7995, 0.7535], ["N", 0.0187, 0.0505, 0.7476], ["Si", 0.6448, 0.6026, 0.8523], ["N", 0.6935, 0.4058, 0.6919], ["N", 0.1388, 0.5906, 0.4644], ["O", 0.3873, 0.4564, 0.6965], ["Al", 0.7772, 0.0507, 0.6529], ["O", 0.051, 0.3047, 0.5194], ["N", 0.0729, 0.3048, 0.892], ["Al", 0.9758, 0.1739, 0.6515], ["O", 0.9276, 0.7181, 0.494], ["O", 0.1878, 0.1924, 0.6972], ["O", 0.8442, 0.9167, 0.6275], ["N", 0.2725, 0.3223, 0.6264], ["Al", 0.2751, 0.5616, 0.8128], ["N", 0.7677, 0.5505, 0.8721], ["O", 0.9326, 0.0867, 0.5392], ["Al", 0.5013, 0.6895, 0.4936], ["Al", 0.3834, 0.9318, 0.8979], ["Al", 0.4056, 0.1804, 0.7569], ["Al", 0.9052, 0.5636, 0.847], ["Al", 0.4445, 0.3862, 0.5075], ["Al", 0.5502, 0.918, 0.6345], ["Al", 0.3028, 0.3206, 0.6896], ["N", 0.3283, 0.3097, 0.7539], ["Al", 0.2003, 0.3154, 0.7867], ["O", 0.5849, 0.5014, 0.8275], ["Al", 0.1301, 0.9399, 0.9111], ["O", 0.1707, 0.6709, 0.8107], ["O", 0.878, 0.7569, 0.9786], ["O", 0.1879, 0.9444, 0.8159], ["O", 0.6233, 0.8496, 0.593], ["Al", 0.0837, 0.4331, 0.8588], ["O", 0.8354, 0.0056, 0.7001], ["N", 0.6483, 0.2617, 0.5789], ["Al", 0.652, 0.9019, 0.5454]]}, "definitions": "The barrier for holes is the channel's valence edge less the insulator's, and that for electrons is the insulator's conduction edge less the channel's. By our own rule, the glass's valence edge passes over one filled level for every 20 anions, which in oxides usually puts it 0.2 to 0.7 eV under the highest, and with nitrogen can put it further. Its conduction edge passes over up to as many empty levels that are spread over fewer than ten atoms.", "run_times": ["r²SCAN and HSE06 on the channel's crystal in our DFT code (8 atoms): 279 s on 16 vCPUs (AMD EPYC).", "melt, quench and vibrations of the glass with PET-MAD, 6 runs (137 atoms): 1,323 to 1,389 s each on 4 vCPUs (Intel Xeon).", "r²SCAN relaxation of the glass in our DFT code, 6 runs (137 atoms): 91 to 356 s each on 16 vCPUs (AMD EPYC, Intel Xeon).", "levels of the glass in our DFT code, once with HSE06 and twice with dielectric-dependent PBE0, 6 runs (137 atoms): 165 to 398 s each on 16 vCPUs (AMD EPYC, Intel Xeon).", "melt and quench of the insulator on the channel with PET-MAD, 10 runs (280 atoms): 693 to 2,501 s each on 16 vCPUs (AMD EPYC, Intel Xeon).", "r²SCAN relaxation of the stack in our DFT code, 10 runs (280 atoms): 294 to 865 s each on 16 vCPUs (AMD EPYC, Intel Xeon)."]}